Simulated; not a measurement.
{"formula": "Lu2WO6", "space_group": "P2/c", "property": "phonon spectrum", "method": {"name": "harmonic phonons by finite displacements in r²SCAN", "program": "The DFT code for the forces and phonopy 4.13 for the interpolation, with our own scripts for the force constants and sums", "known_error": "In our tests of r²SCAN on insulators without moments, the highest optical frequency at Γ, without any longitudinal shift, was typically 1.3% from the measured one (91 crystals) and the entropy at 298 K 1.2% (62), with nine in ten within about 6 and 4%, but one soft polar mode was 30% too low."}, "notes": ["The force constants are from frozen waves at 8 distinct wavevectors, on a superlattice that is at least 10 Å across.", "The LO–TO splitting is from Born charges and ε∞ found by perturbation theory with r²SCAN.", "The optical frequencies at Γ are without the shift of the longitudinal modes.", "The sums over the modes are given whether or not the crystal survives to each temperature, and leave out anharmonicity and thermal expansion.", "An instability between the calculated wavevectors could be missed, as could a weak one to a uniform strain.", "The Debye temperature is that of a Debye spectrum with the same mean frequency, and can lie far from the usual one, which rests on the sound waves.", "The dispersion's lines are in the reciprocal axes of the conventional cell, and run from Γ up to the wave that doubles the primitive cell. A point with * is interpolated, which is least sure for the lowest branches, and can make a real mode imaginary. At ζ = 0 the longitudinal modes have their shift for that direction. Only the lowest and the highest modes are listed, and … stands for the rest.", "Wavevectors q are in the reciprocal axes of the conventional cell.", "The values leave out spin–orbit coupling.", "The remaining notes are on the crystal's structure and ground state.", "In a wide-gap oxide of Ti, V, Nb, Ta, Mo or W, the gap in r²SCAN is typically 0 to 15% below the measured edge of absorption, by our tests.", "With spin–orbit coupling a gap in r²SCAN is usually too narrow, so it needn't be nearer the real one than the gap without."], "caution": "The crystal's structure or ground state is in some doubt; see the notes after the results.", "values": {"has_imaginary_modes": false, "highest_frequency_cm-1": 862, "optical_frequencies_at_gamma_cm-1": [67, 73, 80, 83, 86, 89, 100, 102, 103, 107, 109, 113, 113, 119, 121, 130, 131, 140, 142, 145, 146, 154, 160, 163, 164, 165, 167, 171, 172, 179, 180, 190, 194, 231, 232, 232, 241, 248, 259, 264, 269, 278, 284, 286, 287, 288, 289, 293, 296, 314, 318, 323, 330, 339, 349, 351, 361, 370, 376, 383, 394, 410, 411, 413, 415, 424, 432, 447, 450, 462, 464, 464, 473, 475, 490, 503, 506, 526, 527, 529, 529, 559, 563, 573, 576, 584, 598, 600, 601, 606, 630, 638, 644, 656, 673, 677, 693, 702, 717, 739, 788, 838, 840, 840, 842], "highest_longitudinal_frequency_at_gamma_cm-1": 862, "frequencies_at_zone_boundary_cm-1": {"q = (0, 0, 1/2)": [44, 44, 46, 46, 77, 77, 83, 83, 95, 95, 101, 101, 107, 107, 111, 111, 124, 124, 129, 129, 132, 132, 141, 141, 157, 157, 165, 165, 171, 171, 177, 177, 186, 186, 194, 194, 235, 235, 236, 236, 255, 255, 267, 267, 282, 282, 283, 283, 289, 289, 306, 306, 316, 316, 333, 333, 344, 344, 358, 358, 377, 377, 404, 404, 412, 412, 420, 420, 433, 433, 448, 448, 456, 456, 474, 474, 499, 499, 510, 510, 527, 527, 530, 530, 571, 571, 576, 576, 594, 594, 600, 600, 630, 630, 650, 650, 666, 666, 699, 699, 708, 708, 778, 778, 839, 839, 846, 846], "q = (1/2, 0, 0)": [50, 57, 62, 62, 78, 83, 86, 89, 93, 95, 101, 101, 107, 112, 115, 115, 121, 125, 130, 137, 140, 142, 145, 148, 151, 161, 165, 166, 170, 170, 176, 181, 181, 182, 184, 190, 225, 228, 239, 241, 254, 258, 265, 267, 272, 275, 278, 288, 293, 296, 298, 299, 311, 313, 325, 329, 349, 350, 354, 365, 369, 378, 383, 392, 393, 417, 423, 425, 434, 450, 450, 460, 465, 469, 469, 481, 491, 495, 502, 504, 520, 530, 530, 551, 553, 562, 563, 576, 578, 594, 599, 630, 634, 634, 636, 646, 669, 674, 679, 688, 704, 720, 785, 808, 832, 837, 843, 862], "q = (1/2, 0, 1/2)": [57, 57, 67, 67, 74, 74, 88, 88, 101, 101, 105, 105, 111, 111, 116, 116, 123, 123, 129, 129, 138, 138, 140, 140, 150, 150, 161, 161, 169, 169, 176, 176, 186, 186, 198, 198, 229, 229, 241, 241, 252, 252, 267, 267, 274, 274, 277, 277, 299, 299, 304, 304, 318, 318, 320, 320, 353, 353, 359, 359, 372, 372, 384, 384, 406, 406, 422, 422, 438, 438, 455, 455, 471, 471, 476, 476, 490, 490, 507, 507, 523, 523, 548, 548, 553, 553, 571, 571, 578, 578, 618, 618, 629, 629, 652, 652, 666, 666, 683, 683, 718, 718, 800, 800, 834, 834, 851, 851], "q = (0, 1/2, 0)": [64, 73, 84, 86, 88, 89, 89, 94, 96, 98, 99, 100, 104, 106, 108, 108, 110, 112, 116, 119, 142, 143, 144, 152, 162, 168, 171, 171, 172, 178, 179, 183, 191, 193, 200, 201, 245, 246, 249, 250, 251, 256, 258, 275, 284, 289, 298, 306, 306, 309, 313, 320, 324, 326, 333, 335, 339, 345, 351, 365, 368, 374, 384, 387, 394, 398, 404, 426, 433, 438, 454, 456, 465, 470, 483, 484, 503, 509, 519, 524, 527, 530, 532, 544, 548, 553, 555, 559, 570, 582, 590, 602, 605, 619, 621, 676, 679, 692, 707, 707, 728, 735, 739, 750, 836, 838, 840, 840], "q = (0, 1/2, 1/2)": [72, 72, 82, 82, 86, 86, 91, 91, 93, 93, 99, 99, 101, 101, 107, 107, 117, 117, 124, 124, 133, 133, 154, 154, 167, 167, 171, 171, 176, 176, 179, 179, 188, 188, 204, 204, 248, 248, 250, 250, 257, 257, 266, 266, 288, 288, 302, 302, 307, 307, 319, 319, 323, 323, 327, 327, 351, 351, 355, 355, 370, 370, 378, 378, 399, 399, 427, 427, 429, 429, 447, 447, 476, 476, 484, 484, 503, 503, 523, 523, 524, 524, 535, 535, 548, 548, 566, 566, 576, 576, 598, 598, 616, 616, 627, 627, 701, 701, 709, 709, 727, 727, 745, 745, 837, 837, 839, 839], "q = (1/2, 1/2, 0)": [72, 79, 83, 85, 85, 91, 95, 96, 98, 100, 101, 101, 105, 110, 111, 111, 126, 126, 130, 134, 136, 136, 146, 151, 157, 160, 161, 167, 171, 179, 181, 181, 192, 195, 195, 198, 230, 239, 241, 251, 264, 272, 274, 276, 288, 289, 295, 296, 300, 306, 313, 321, 324, 325, 331, 336, 344, 362, 367, 369, 370, 370, 378, 386, 401, 401, 410, 411, 427, 435, 438, 470, 473, 478, 489, 490, 499, 512, 513, 514, 524, 534, 536, 537, 538, 542, 546, 555, 573, 587, 595, 600, 604, 621, 647, 655, 675, 693, 711, 720, 726, 727, 751, 755, 833, 836, 840, 848], "q = (1/2, 1/2, 1/2)": [75, 75, 84, 84, 85, 85, 93, 93, 100, 100, 104, 104, 109, 109, 114, 114, 121, 121, 134, 134, 138, 138, 146, 146, 162, 162, 163, 163, 175, 175, 182, 182, 191, 191, 197, 197, 236, 236, 246, 246, 262, 262, 272, 272, 288, 288, 302, 302, 305, 305, 317, 317, 325, 325, 334, 334, 350, 350, 366, 366, 374, 374, 393, 393, 398, 398, 411, 411, 419, 419, 461, 461, 477, 477, 482, 482, 504, 504, 516, 516, 527, 527, 535, 535, 540, 540, 566, 566, 568, 568, 598, 598, 621, 621, 638, 638, 684, 684, 723, 723, 726, 726, 751, 751, 833, 833, 845, 845]}, "dispersion_cm-1": {"(ζ, 0, 0)": {"ζ = 0": [0, 0, 0, 67, 73, 80, 83, 86, 89, 100, 102, 104, 109, 109, 113, 113, 119, "…", 779, 788, 838, 841, 841, 862], "ζ = 1/4*": [29, 32, 60, 74, 74, 76, 81, 87, 87, 98, 99, 106, 106, 110, 110, "…", 798, 834, 839, 843, 862], "ζ = 1/2": [50, 57, 62, 62, 78, 83, 86, 89, 93, 95, 101, 101, 107, 112, 115, "…", 808, 832, 837, 843, 862]}, "(0, ζ, 0)": {"ζ = 0": [0, 0, 0, 67, 73, 80, 83, 86, 89, 100, 102, 103, 107, 109, 113, 113, 119, "…", 789, 838, 841, 842, 844], "ζ = 1/4*": [38, 48, 71, 80, 80, 86, 91, 92, 92, 96, 99, 103, 106, 109, 110, "…", 770, 837, 839, 841, 841], "ζ = 1/2": [64, 73, 84, 86, 88, 89, 89, 94, 96, 98, 99, 100, 105, 106, 107, "…", 750, 836, 838, 839, 840]}, "(0, 0, ζ)": {"ζ = 0": [0, 0, 0, 67, 73, 83, 83, 86, 89, 100, 102, 105, 108, 109, 113, 113, 119, "…", 768, 788, 838, 841, 841, 850], "ζ = 1/4*": [23, 23, 42, 60, 67, 76, 83, 89, 93, 100, 104, 105, 107, 110, 110, "…", 785, 838, 840, 843, 849], "ζ = 1/2": [44, 44, 46, 46, 77, 77, 83, 83, 95, 95, 101, 101, 107, 107, 111, 111, 124, 124, 129, 129, 132, 132, 141, 141, 157, 157, 165, 165, 171, 171, "…", 699, 699, 708, 708, 778, 778, 839, 839, 846, 846]}}, "density_of_states": {"bin_width_cm-1": 50, "percent_of_modes": [1, 9, 13, 11, 4, 8, 8, 7, 6, 6, 7, 6, 4, 3, 3, 1, 4, 0]}, "mean_frequency_cm-1": 361, "mean_frequency_by_element_cm-1": {"Lu": 134, "W": 203, "O": 463}, "debye_temperature_of_the_mean_frequency_K": 692, "widest_gap_cm-1": 19, "branch_groups": [{"branches": 36, "range_cm-1": [0, 207], "kinetic_energy_percent": {"Lu": 63, "W": 25, "O": 12}}, {"branches": 68, "range_cm-1": [225, 813], "kinetic_energy_percent": {"O": 94}}, {"branches": 4, "range_cm-1": [832, 862], "kinetic_energy_percent": {"O": 99}}], "zero_point_energy_meV_per_atom": 67.1, "vibrational_free_energy_meV_per_atom": {"50 K": 67, "100 K": 65, "200 K": 55, "298 K": 38, "600 K": -50, "1000 K": -223}, "vibrational_entropy_J_per_K_mol_atoms": {"50 K": 1.5, "100 K": 5.4, "200 K": 13.4, "298 K": 20.2, "600 K": 35.1, "1000 K": 47.2}, "isochoric_heat_capacity_J_per_K_mol_atoms": {"50 K": 3.4, "100 K": 8.2, "200 K": 15.1, "298 K": 18.9, "600 K": 23.0, "1000 K": 24.2}, "isochoric_specific_heat_at_298_K_J_per_g_K": 0.27, "mean_on_site_force_constant_N_per_m": {"Lu": 232, "W": 683, "O": 233}, "rms_displacement_along_one_axis_at_298_K_Å": {"Lu": 0.063, "W": 0.053, "O": 0.074}, "rms_displacement_along_one_axis_at_0_K_Å": {"Lu": 0.029, "W": 0.025, "O": 0.053}, "rms_displacement_by_axis_at_298_K_Å": {"Lu": {"a": 0.065, "b": 0.062, "c": 0.062}, "W": {"a": 0.055, "b": 0.05, "c": 0.052}, "O": {"a": 0.077, "b": 0.075, "c": 0.072}}}, "structure": {"cell": {"a": 7.536, "b": 5.258, "c": 11.195, "beta": 104.74}, "sites": [["Lu", "2e", 0, 0.1833, 0.25], ["Lu", "2f", 0.5, 0.2395, 0.25], ["Lu", "4g", 0.2963, 0.3167, 0.9213], ["W", "4g", 0.2213, 0.2438, 0.6132], ["O", "4g", 0.012, 0.142, 0.8863], ["O", "4g", 0.1326, 0.3466, 0.4499], ["O", "4g", 0.2105, 0.4827, 0.2291], ["O", "4g", 0.2894, 0.036, 0.7744], ["O", "4g", 0.3476, 0.0332, 0.0696], ["O", "4g", 0.4396, 0.4588, 0.604]], "relaxed_in": "r²SCAN", "starting_structure": "a measured one from the Crystallography Open Database"}, "ground_state": {"method": "r²SCAN", "program": "dft", "energy_above_hull_meV_per_atom": 0, "magnetic_order": "none"}, "notes_on_the_results": {"notes": ["The zone's boundary is listed only where a wave doubles the cell. The softest mode there has 59% of its kinetic energy on Lu, 29% on W and 12% on O, and moves the atoms mostly along a.", "The remaining notes are on the crystal's structure and ground state.", "Learned potentials relaxed some other structures of this formula and put them higher, and DFT didn't calculate them, so one may still be lower.", "The ground state's band edges weren't searched for again with spin–orbit coupling, so its gap with that may be too wide."]}, "run_times": {"this_property": ["r²SCAN single point (36 atoms, 32 k-points): 45 s on 4 vCPUs (AMD EPYC).", "r²SCAN single point, 248 runs: from 17 s (36 atoms, 32 k-points) to 1.8 min (72 atoms, 16 k-points) on 16 vCPUs, summing to 2.8 h.", "r²SCAN DFPT permittivity and Born charges with their ground state (36 atoms, 24 k-points, further k-points of its own for the field's response): 97 s on 4 vCPUs (AMD EPYC 9R45).", "phonopy, phonon spectrum and thermal properties from given force constants (36 atoms): 14 s on 4 vCPUs (AMD EPYC).", "phonopy, phonon density of states from given force constants (36 atoms): 5 s on 4 vCPUs (AMD EPYC).", "phonopy, phonon dispersion from given force constants (36 atoms): 2 s on 4 vCPUs (AMD EPYC).", "Together these used 44 vCPU-hours."]}}